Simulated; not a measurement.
{"formula": "ZrNiIrIn", "space_group": "F-43m", "property": "plasma frequency and Fermi velocity", "method": {"name": "r²SCAN", "program": "The DFT code and BoltzTraP2 26.3.1", "known_error": "In our tests on 28 metals, its plasma frequencies missed the measured ones by 13% in the median and were mostly too high, most of all in the magnets Fe and FeSn, at 1.7 and 2.6 times the measured."}, "notes": ["BoltzTraP2 interpolated the bands from 1248 irreducible k-points. The sums over the Fermi surface are at 300 K, without spin–orbit coupling, averaged over magnetic domains. The plasma frequency is Drude's, unscreened. All electrons are taken to have one mean free path λ, which isn't calculated. Correlations that make electrons heavier are left out.", "These are the figures of the magnetic order that is given, and can change much with that order."], "caution": "Some of these results are doubtful; see the notes after them.", "values": {"plasma_frequency_eV": 0.96, "rms_fermi_velocity_1e5_m_per_s": 2.11, "resistivity_times_mean_free_path_1e-16_ohm_m2": 127}, "structure": {"cell": {"a": 6.417}, "sites": [["Zr", "4a", 0, 0, 0], ["Ni", "4c", 0.25, 0.25, 0.25], ["Ir", "4d", 0.75, 0.75, 0.75], ["In", "4b", 0.5, 0.5, 0.5]], "relaxed_in": "r²SCAN", "starting_structure": "a calculated one from the Alexandria database"}, "ground_state": {"method": "r²SCAN", "program": "dft", "energy_above_hull_meV_per_atom": 29, "magnetic_order": "antiferromagnetic"}, "notes_on_the_results": {"notes": ["On their own k-mesh, these sums have 0.13 states per eV and atom at the Fermi level.", "In this method it has few carriers, whose number rests on a slight overlap of the bands, so these figures are only rough.", "The remaining notes are on the crystal's structure and ground state.", "Only some starts reach its moments, and DFT often gives such a metal moments that the real one lacks, so this one's may not be real.", "Spin–orbit coupling takes the ground state's density of states at the Fermi level from 0.16 to 0.20 per eV per atom."]}, "run_times": {"this_property": ["r²SCAN single point with band energies, 8 runs (8 atoms, 864 k-points, spin-polarised): from 18 s (bands at 58 k-points) to 42 s (bands at 624 k-points) on 16 vCPUs (AMD EPYC), summing to 4.4 min.", "BoltzTraP2, band interpolation and Boltzmann transport, 4 runs (8 atoms, 10 bands): from 4 s (58 irreducible k-points) to 16 s (1,248 irreducible k-points) on 4 vCPUs (AMD EPYC), summing to 28 s.", "Together these used 73 vCPU-minutes."]}}